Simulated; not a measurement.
{"formula": "TmAu3", "space_group": "Pmmn", "property": "an error bar on a formation energy", "method": {"name": "BEEF-vdW's ensemble, starting from the crystal as relaxed in r²SCAN", "program": "VASP 6.6.1", "settings": {"compare": "elements"}, "run_in": "BEEF-vdW", "as_run": ["Energies in BEEF-vdW, by VASP. Each spread is one standard deviation over its ensemble of functionals, with the structures and densities held.", "The crystal was relaxed again in BEEF-vdW, and its volume grew by 5.7%."], "by_quantity": ["formation energy: BEEF-vdW, with its ensemble's spread"], "in_general": "The crystal, its elements and competing phases are relaxed in BEEF-vdW, which has an ensemble of variants (Wellendorff et al., 2012). All variants are GGAs with the same dispersion, so their spread misses shared errors. Of our 124 nonmagnetic compounds, 65% had a measured enthalpy within one spread. BEEF-vdW's formation enthalpies averaged 0.18 eV per atom too shallow for insulators, 0.12 for carbides, nitrides and borides, and about right for intermetallics. VASP gives the energies, their parts, forces and stresses, and ASE makes the ensemble's members from the parts. Our own scripts step the structures to their minima, take differences between phases, and work out the members' spread and shares.", "caveats": ["Our PAW files hold the 4f electrons of Tm in the core, as those of a trivalent ion, so its 4f moments and levels are left out unless a method treats that shell by name."]}, "notes": ["Energies in BEEF-vdW, by VASP. Each spread is one standard deviation over its ensemble of functionals, with the structures and densities held.", "It wasn't set against any competing phase."], "structure": {"origin_choice": 2, "cell": {"a": 4.966, "b": 6.07, "c": 5.083}, "sites": [["Tm", "2a", 0.25, 0.25, 0.1557], ["Au", "2b", 0.25, 0.75, 0.1633], ["Au", "4e", 0.25, 0.5054, 0.6614]], "relaxed_in": "r²SCAN", "starting_structure": "a calculated one from the Materials Project"}, "values": {"formation_energy_in_BEEF-vdW_in_eV_per_atom": -0.706, "spread_of_the_formation_energy_over_BEEF-vdW's_ensemble_in_eV_per_atom": 0.108}, "notes_on_the_results": {"notes": ["The crystal was relaxed again in BEEF-vdW, and its volume grew by 5.7%.", "Formation energy: −0.706 eV per atom, with a spread of 0.108, from hcp Tm (space group P6_3/mmc) and fcc Au (space group Fm-3m)."], "on_the_method": {"uncertainty_of_the_calculation": {"formation energy": "0.11 eV per atom"}}}, "run_times": {"this_calculation": ["VASP, BEEF-vdW single point, 2 runs (8 atoms): 24 s (36 k-points, light settings) and 2.8 min (300 k-points) on 16 vCPUs (AMD EPYC).", "The learned potential PET-OMat, finite-difference Hessian to precondition DFT's relaxation, 2 runs (8 atoms): 9 to 10 s each on 4 vCPUs (AMD EPYC).", "VASP, BEEF-vdW relaxation, 2 runs (8 atoms): 7.0 min (150 k-points, 5 steps) and 8.2 min (300 k-points, 4 steps) on 16 vCPUs.", "VASP, BEEF-vdW single point with its error ensemble, 3 runs: from 13 s (1 atom, 18×18×18 k-mesh) to 2.6 min (8 atoms, 300 k-points) on 16 vCPUs, summing to 3.3 min.", "Together these used 5.8 vCPU-hours."]}}